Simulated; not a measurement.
{"formula": "Sr2TiRuO6", "space_group": "I4/m", "property": "relaxed structure and formation energy", "method": {"name": "r²SCAN", "program": "dft", "known_error": "On oxides and halides in our tests, it missed measured formation enthalpies by 0.07 eV per atom and volumes by 1% on average. Its competing phases and elements may have used any of our builds. Put on one zero, their energies agreed within 0.13 meV per atom in nine of ten, but about one magnetic run in fifty ended in another state."}, "notes": ["The hull is built from a list of measured and predicted phases of these elements, in the same method. Most of those were relaxed by a learned potential and then loosely by DFT, which in a few left the potential's cell as it was.", "In our tests the cohesive energies of 22 transition metals missed by 0.4 eV per atom on average, and a compound carries its elements' errors in proportion.", "The states at the Fermi level are averaged over about 0.1 eV.", "A label such as O1 counts that element's sites, in the structure's order.", "The formation energy is relative to fcc Sr (ferromagnetic in r²SCAN, unlike the real metal; the moments lower that metal by about 8 meV per Sr atom), ω-Ti (lower in r²SCAN than its usual form), hcp Ru and O₂ molecules.", "Without a U, r²SCAN can turn an insulating oxide or halide with moments into a metal.", "The calculation leaves out spin–orbit coupling, which is strong on Ru, and can change or remove the moments, and with them the order and any gap.", "r²SCAN can give a metal moments that are too large, or that the real one lacks, and can choose the wrong order."], "caution": "Some of these results are doubtful; see the notes after them.", "structure": {"cell": {"a": 5.53, "c": 7.845}, "sites": [["Sr", "4d", 0, 0.5, 0.25], ["Ti", "2a", 0, 0, 0], ["Ru", "2b", 0, 0, 0.5], ["O", "4e", 0, 0, 0.2487], ["O", "8h", 0.23, 0.2671, 0]], "relaxed_in": "r²SCAN", "before_relaxation": {"source": "a calculated one from the Open Quantum Materials Database", "space_group": "P4_2/n", "origin_choice": 2, "cell": {"a": 7.85, "c": 7.903}, "sites": [["Sr", "2a", 0.25, 0.25, 0.25], ["Sr", "2b", 0.25, 0.25, 0.75], ["Sr", "4e", 0.75, 0.25, 0.2432], ["Ti", "4c", 0, 0, 0], ["Ru", "4d", 0, 0, 0.5], ["O", "8g", 0.011, 0.011, 0.2485], ["O", "8g", 0.0269, 0.2516, 0.5114], ["O", "8g", 0.0276, 0.7516, 0.0108]]}}, "values": {"formation_energy_eV_per_atom": -2.766, "energy_above_hull_meV_per_atom": 0, "cohesive_energy_eV_per_atom": 5.93, "band_gap_eV": 0.0, "states_at_fermi_level_per_eV_per_atom": 0.2, "unenhanced_sommerfeld_coefficient_mJ_per_K2_per_mol_of_atoms": 0.47, "density_g_per_cm3": 5.82, "volume_Å3_per_atom": 11.99, "magnetic_order": "ferromagnetic", "kind_of_order_is_decided_in_this_method": true, "net_moment_μB_per_formula_unit": 2.0, "dimensions_of_bonding": 3, "is_polar": false, "nearest_neighbours_Å": {"Ti–O": 1.95, "Ru–O": 1.97, "Sr–O": 2.67}, "neighbours": {"Sr": "12 O (4 at 2.67, 4 at 2.76 and 4 at 2.87 Å) [SrO₁₂ cuboctahedron]", "Ti": "6 O at 1.95 Å [TiO₆ octahedron]", "Ru": "6 O at 1.97 Å [RuO₆ octahedron]", "O1": "1 Ti at 1.95 Å, 1 Ru at 1.97 Å (Ti–O–Ru 180°) and 4 Sr at 2.76 Å", "O2": "1 Ti at 1.95 Å, 1 Ru at 1.97 Å (Ti–O–Ru 172°) and 4 Sr (2 at 2.67 and 2 at 2.87 Å)"}, "shortest_distances_of_other_pairs_Å": {"Sr–Ti": 3.39, "Sr–Ru": 3.39, "Sr–Sr": 3.91, "Ti–Ru": 3.91}, "lowest_mixture_of_other_formulas": [{"formula": "Sr3Ti2RuO9", "space_group": "P-3m1", "share_of_atoms": 0.75, "formation_energy_eV_per_atom": -2.994, "structure_is_from": "Alexandria"}, {"formula": "SrRuO3", "space_group": "Pnma", "share_of_atoms": 0.25, "formation_energy_eV_per_atom": -2.052, "structure_is_from": "the Materials Project"}], "energy_above_that_mixture_meV_per_atom": -7}, "notes_on_the_results": {"notes": ["DFT reaches this structure both by itself and after a learned potential has taken the relaxation's first steps. No distortion of lower symmetry was looked for, except any that an order of spins or orbitals brings, so the crystal may be unstable against one.", "The crystal's relaxation began in space group P4_2/n with 40 atoms in the primitive cell, and ended within 0.03 Å of the higher symmetry of space group I4/m.", "Through its 12 O, Sr shares faces with 6 Sr, 4 Ti and 4 Ru, and corners with 12 Sr. Through its 6 O, Ti shares faces with 8 Sr, and corners with 6 Ru. Through its 6 O, Ru shares faces with 8 Sr, and corners with 6 Ti.", "Another structure of this formula, one from OQMD in space group Fm-3m, is level with the crystal, and has nearly the same volume.", "The Ru ions lie on a symmetry axis and, by a rough count from the net moment, may have their d level partly filled, and no run started from a Jahn–Teller distortion that alternates from ion to ion. So r²SCAN could have missed a gap that needs such a distortion, or an order of the orbitals or charges."]}, "run_times": {"relaxation_and_ground_state": ["The learned potential PET-MAD, first guess at the structure, which DFT may not use (40 atoms): 18 s on 4 vCPUs (AMD EPYC).", "r²SCAN single point, 15 runs: from 8 s (40 atoms, 54 k-points, light settings) to 3.0 min (160 atoms, 32 k-points, spin-polarised, light settings) on 16 vCPUs (AMD EPYC), summing to 10 min.", "r²SCAN relaxation, 10 runs (spin-polarised): from 24 s (40 atoms, 36 k-points, 4 steps) to 25 min (160 atoms, 24 k-points, 12 steps) on 16 vCPUs (AMD EPYC), summing to 51 min.", "r²SCAN relaxation (160 atoms, 60 k-points, spin-polarised, 3 steps): 5.5 min on 32 vCPUs (AMD EPYC).", "r²SCAN single point (40 atoms, 54 k-points, spin-polarised, light settings): 20 s on 16 vCPUs (AMD EPYC).", "r²SCAN single point with band energies, 2 runs (10 atoms, 9×9×9 k-mesh, spin-polarised): 8 s (bands at 11 k-points) and 17 s (bands at 242 k-points) on 16 vCPUs (AMD EPYC).", "Together these used 20 vCPU-hours."]}}